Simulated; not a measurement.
{"formula": "Zr2Fe3Si", "space_group": "P6_3/mmc", "property": "relaxed structure and formation energy", "method": {"name": "r²SCAN", "program": "dft", "known_error": "On magnetic metals in our tests, it missed measured formation enthalpies by 0.08 eV per atom and volumes by 2% on average."}, "notes": ["A learned potential took the relaxation's first steps, and DFT finished it. No distortion of lower symmetry was looked for, except any that an order of spins or orbitals brings, so the crystal may be unstable against one.", "The hull is built from a list of measured and predicted phases of these elements, in the same method. Most of those were relaxed by a learned potential and then loosely by DFT, which in a few left the potential's cell as it was.", "In our tests the cohesive energies of 22 transition metals missed by 0.4 eV per atom on average, and a compound carries its elements' errors in proportion.", "The states at the Fermi level are averaged over about 0.1 eV.", "The formation energy is relative to ω-Zr (lower in r²SCAN than its usual form), ferromagnetic bcc Fe and diamond Si.", "Our list of phases has no other structure of this formula, so none was compared.", "r²SCAN puts the magnetic metals Cr, Fe and Co too low in energy beside many of their compounds, so one that has been made can seem unstable, most of all where that element is among its competing phases. In our tests, the formation energies of CoSb, Co₂P, Zr₂Co, HfCo₂, FeGe, FeSi and Cr₃Si lay about 0.1 to 0.2 eV per atom above measured ones, but those of Pt's alloys with Cr or Fe (CrPt₃, FePt, FePt₃ and Fe₃Pt) lay about as far below.", "r²SCAN can give a metal moments that are too large, or that the real one lacks, and can choose the wrong order."], "structure": {"cell": {"a": 4.982, "c": 8.166}, "sites": [["Zr", "4f", "1/3", "2/3", 0.0631], ["Fe", "6h", 0.8307, 0.6614, 0.25], ["Si", "2a", 0, 0, 0]], "relaxed_in": "r²SCAN", "before_relaxation": {"source": "a calculated one from the Materials Project", "space_group": "P6_3/mmc", "cell": {"a": 4.979, "c": 8.163}, "sites": [["Zr", "4f", "1/3", "2/3", 0.0633], ["Fe", "6h", 0.8306, 0.6612, 0.25], ["Si", "2a", 0, 0, 0]]}}, "values": {"formation_energy_eV_per_atom": -0.456, "energy_above_hull_meV_per_atom": 0, "cohesive_energy_eV_per_atom": 5.46, "band_gap_eV": 0.0, "states_at_fermi_level_per_eV_per_atom": 0.43, "unenhanced_sommerfeld_coefficient_mJ_per_K2_per_mol_of_atoms": 1.02, "density_g_per_cm3": 7.15, "volume_Å3_per_atom": 14.63, "magnetic_order": "ferrimagnetic", "kind_of_order_is_decided_in_this_method": true, "net_moment_μB_per_formula_unit": 4.43, "dimensions_of_bonding": 3, "is_polar": false, "nearest_neighbours_Å": {"Fe–Fe": 2.45, "Fe–Si": 2.51, "Zr–Fe": 2.92}, "neighbours": {"Zr": "9 Fe at 2.92 Å, 3 Si at 2.92 Å and 4 Zr (1 at 3.05 and 3 at 3.06 Å)", "Fe": "4 Fe (2 at 2.45 and 2 at 2.53 Å), 2 Si at 2.51 Å and 6 Zr at 2.92 Å [icosahedron]", "Si": "6 Fe at 2.51 Å and 6 Zr at 2.92 Å [icosahedron]"}, "lowest_mixture_of_other_formulas": [{"formula": "ZrFe2", "space_group": "Fd-3m", "share_of_atoms": 0.5, "formation_energy_eV_per_atom": -0.199, "structure_is_from": "the Materials Project"}, {"formula": "ZrFeSi", "space_group": "Pnma", "share_of_atoms": 0.5, "formation_energy_eV_per_atom": -0.705, "structure_is_from": "the Materials Project"}], "energy_above_that_mixture_meV_per_atom": -4}, "notes_on_the_results": {"notes": ["The relaxed crystal is itself among the listed phases, one from the Materials Project, and the Materials Project or the COD lists a sample in its space group."]}, "run_times": {"relaxation_and_ground_state": ["r²SCAN single point, 8 runs (12 atoms): from 5 s (320 k-points, light settings) to 32 s (320 k-points, spin-polarised, light settings) on 4 vCPUs (AMD EPYC), summing to 2.8 min.", "r²SCAN single point, 12 runs (spin-polarised): from 13 s (24 atoms, 192 k-points, light settings) to 3.2 min (12 atoms, 320 k-points, light settings) on 16 vCPUs, summing to 8.8 min.", "r²SCAN relaxation, 3 runs (spin-polarised): from 63 s (12 atoms, 320 k-points, 10 steps) to 3.6 min (12 atoms, 320 k-points, 7 steps) on 16 vCPUs, summing to 6.8 min.", "r²SCAN single point with band energies (12 atoms, 600 k-points, bands at 125 k-points, spin-polarised): 51 s on 16 vCPUs (Intel Xeon).", "Together these used 4.6 vCPU-hours."]}}